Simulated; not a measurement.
{"formula": "Y2AgC", "space_group": "R-3m", "property": "Bader charges", "method": {"name": "r²SCAN, with Bader's analysis of the density", "program": "our DFT code", "known_error": "In our tests on over 100 crystals, our DFT code's and VASP's mean charges of an element differed by 0.01 e in the median, and by about 0.3 e at most, in perchlorates, where our DFT code's match a calculation with all the electrons."}, "notes": ["A Bader charge is not an oxidation state: in a salt it's usually smaller, and in an alloy it also counts how the atoms share the space.", "Our own script averages the atoms' charges, and gives any maximum of the density on a bond between two like atoms of a non-metal or metalloid to those atoms.", "Electrons between the atoms, as in an electride, count as an atom's unless the density has a maximum there."], "caution": "The crystal's structure or ground state is in some doubt; see the notes after the results.", "structure": {"cell": {"a": 3.663, "c": 21.863}, "sites": [["Y", "6c", 0, 0, 0.2274], ["Ag", "3a", 0, 0, 0], ["C", "3b", 0, 0, 0.5]], "relaxed_in": "r²SCAN", "starting_structure": "a calculated one from the Alexandria database"}, "values": {"mean_charges_e": {"Y": 1.71, "Ag": -1.12, "C": -2.3}, "mean_basin_volumes_Å3": {"Y": 15.9, "Ag": 32.4, "C": 20.6}}, "ground_state": {"method": "r²SCAN", "program": "our DFT code", "energy_above_hull_meV_per_atom": 57, "magnetic_order": "ferromagnetic", "kind_of_order_is_decided_in_this_method": false}, "notes_on_the_results": {"notes": ["The remaining notes are on the crystal's structure and ground state.", "The magnetic order is undecided, since no order with opposed spins was tried. DFT often gives a metal weak moments that the real one lacks, so this one's may not be real."]}, "run_times": {"this_property": ["Our DFT code, r²SCAN single point with Bader charges (4 atoms, 2,700 k-points, spin-polarised): 29 s on 16 vCPUs (Intel Xeon)."]}}